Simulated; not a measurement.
{"formula": "YNiSi", "space_group": "Pnma", "property": "optical response and colour of a metal", "method": {"name": "r²SCAN", "program": "dft", "known_error": "In our tests on 21 metals, its reflectance near 633 nm missed the measured one by 4 percentage points in the median, but by 19 to 28 in copper, TiN and AuAl₂, and in an earlier test by 38 in VN."}, "notes": ["The spectrum is that of independent particles, without local fields or spin–orbit coupling. The free electrons' damping isn't calculated, but taken as 0.1 eV. The transitions between bands are smeared by 0.1 eV, and their lifetimes, which would smooth peaks and dips, are left out.", "A reflectance is a flat surface's at normal incidence, and the colour is that of its mirror reflection in daylight. They and ε are means over polarisations. The film is free-standing and has that mean ε, and the sunlight is AM1.5G. The sphere is far smaller than the wavelength, and a value for a range is a mean over photon energy.", "The lowest plasmon is taken as the first energy at which ε₁ rises through zero with an ε₂ under 2, or under 5 if that zero is sharp. The strongest peak of energy loss can lie far higher. Over 8 eV ε₁ often grazes zero, so the plasmon can be many eV wide, and another zero could have counted. Its energy hasn't been tested against measurement.", "The remaining notes are on the crystal's structure and ground state.", "A real form can lie above another if it is made at high pressure or temperature. DFT can also misrank two forms, as r²SCAN puts rutile above anatase, and hcp Co above bcc."], "structure": {"cell": {"a": 6.875, "b": 4.14, "c": 7.15}, "sites": [["Y", "4c", 0.0087, 0.25, 0.2022], ["Ni", "4c", 0.3146, 0.25, 0.9191], ["Si", "4c", 0.1917, 0.25, 0.5881]], "relaxed_in": "r²SCAN", "starting_structure": "a calculated one from the Materials Project"}, "values": {"unscreened_plasma_energy_of_free_electrons_eV": 3.47, "least_unscreened_plasma_energy_over_polarisations_eV": 2.85, "polarisation_of_plasmon_and_onset": "along b", "lowest_plasmon_eV": 15.9, "interband_onset_eV": null, "reflectance_percent": {"450 nm": 40, "550 nm": 45, "633 nm": 47, "650 nm": 47}, "permittivity_at_633_nm": {"ε1": 3.7, "ε2": 17}, "interband_ε2": {"0.5 eV": 38, "0.75 eV": 18, "1 eV": 15, "1.25 eV": 20, "1.5 eV": 17, "2 eV": 16, "3 eV": 12, "5 eV": 8.6}, "colour_CIELAB": {"L*": 73, "a*": 2, "b*": 5, "C*": 6}, "sunlight_absorbed_by_an_opaque_piece_percent": 51, "daylight_through_a_10_nm_film_percent": 32, "width_of_hyperbolic_range_eV": 0.0, "absorption_of_a_small_sphere_in_water_um2_per_um3": {"400 to 700 nm": 16, "700 to 1350 nm": 7.2}, "mean_interband_ε2_from_800_to_2500_nm": 19}, "ground_state": {"method": "r²SCAN", "program": "dft", "energy_above_hull_meV_per_atom": 9, "magnetic_order": "none"}, "notes_on_the_results": {"notes": ["The free electrons' plasma energy is 3.47 eV (2.9 along a, 4.4 along b and 3.0 along c). The plasmon is given for light polarised along b, where the crystal conducts best. That polarisation's ε₁ first rises through zero at 1.23 eV, but with an ε₂ of 12 that is too damped to count as a plasmon. The lowest zero that is sharp, or has little loss, is the plasmon at 15.90 eV.", "Up to 8 eV, the mean ε₂ of the transitions between bands has a local peak of 20 at 1.3 eV. For light polarised along b, the ε₂ of the transitions between bands is already over 1 at 0.3 eV, the lowest energy that is looked at, so no onset is given. A clear window, in which it stays under 1 just above the plasmon, is looked for only where the plasmon lies under 5 eV.", "At 633 nm, depending on the polarisation, it reflects 50% along a, 41% along b and 51% along c, a contrast of 10 points.", "The absorption of a small sphere of it in water has no strong, clear peak between 0.5 and 5 eV, but rises to 52 μm² per μm³ by 5 eV. The sphere's plasmon needs ε₁ near −3.5 and a small ε₂.", "From 4.61 eV to 5.72 eV, ε₁ is negative for one polarisation and positive for another, and that is the widest of several such stretches. But to count as hyperbolic it has to be larger in size than ε₂ in both, and no such range is 0.05 eV wide. Within that stretch it comes nearest at 5.39 eV, where ε is −0.56 + 7.6i along a, 1.3 + 9.7i along b and −1.1 + 8.3i along c.", "The remaining notes are on the crystal's structure and ground state.", "The crystal lies 9 meV per atom above another structure of this formula, one built by analogy with a form of CeNiSi, in space group I4_1md."]}, "run_times": {"this_property": ["r²SCAN single point with independent-particle optics (12 atoms, 300 k-points, 101 empty bands): 19 min on 4 vCPUs (AMD EPYC)."]}}